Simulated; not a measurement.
{"formula": "LaAlF6", "space_group": "Fm-3m", "property": "spin–orbit splittings at the band edges", "method": {"name": "r²SCAN with spin–orbit coupling", "program": "dft", "known_error": "In our tests on 11 semiconductors with no atom heavier than tellurium, r²SCAN's split-off energies were typically 5% under the measured ones (in Carrier and Wei, arXiv:cond-mat/0403409), while its gaps are usually too narrow, and its spin splittings have had only one test against measurement (Sakano et al., arXiv:1205.3005)."}, "notes": ["The bands, and so the gap, were made self-consistent with spin–orbit coupling, with no atom moved.", "The crystal has an inversion, which with time reversal keeps every level twofold, so no band's spins are split.", "The remaining notes are on the crystal's structure and ground state.", "The gap of a halide in r²SCAN is typically 25 to 35% too narrow, by our tests."], "structure": {"cell": {"a": 8.28}, "sites": [["La", "4a", 0, 0, 0], ["Al", "4b", 0.5, 0.5, 0.5], ["F", "24e", 0.2817, 0, 0]], "relaxed_in": "r²SCAN", "starting_structure": "a calculated one from the Alexandria database"}, "values": {"r²SCAN_gap_without_the_coupling_eV": 7.24, "r²SCAN_gap_with_the_coupling_eV": 7.2, "valence_top_at": "Γ", "conduction_bottom_at": "Γ", "valence_split_off_energy_eV": 0.032, "valence_spin_splitting_meV": 0, "valence_spin_splitting_coefficient_α_eV_Å": 0, "conduction_spin_splitting_meV": 0, "conduction_spin_splitting_coefficient_α_eV_Å": 0}, "ground_state": {"method": "r²SCAN", "program": "dft", "energy_above_hull_meV_per_atom": 88, "magnetic_order": "none"}, "notes_on_the_results": {"notes": ["Without the coupling, the valence edge at Γ is a threefold level. With it, the edge there is fourfold, counting spins, and a twofold level lies 32 meV lower, which is the split-off energy.", "Without the coupling, the conduction edge isn't a threefold level that lies clear of the other bands, so it gets no split-off energy."]}, "run_times": {"this_property": ["r²SCAN+SOC single point with band energies (8 atoms, 4×4×4 k-mesh, with a search for the band edges over many further k-points): 5 s on 16 vCPUs (AMD EPYC)."]}}